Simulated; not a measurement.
{"step": "NiCp2* → Ni(Cp)* + (Cp)*", "covered_by": "(Cp)*, 3 in the cell, or 1.9 a nm²", "abbreviations": {"Cp": "cyclopentadienyl, C5H5"}, "face": "NiSi(111)", "about": "Part of a network of reactions for the thermal atomic layer deposition of NiSi on itself. The slab was cut from the crystal at rev-vdW-DF2's lattice (a = 5.156, b = 3.364, c = 5.600 Å), and is 8.2 Å thick, with its lowest 57% of atoms held and Ni and Si outermost. In rev-vdW-DF2 it had the lowest surface energy, by only 1 to 3%, of 39 endings of 9 low-index faces that aren't polar, each in its smallest cell, at chemical potentials midway between those of the film's equilibria with its two neighbouring solids. In rev-vdW-DF2's tests of this slab with Cl, CO and an adatom, a finer k-mesh than the energies' moved an energy of adsorption by up to 0.01 eV (0.8%), a wider cell (where the site was the same) by 0.009 eV (0.7%), and more held layers by 0.03 eV (2.3%), where the percentages are of those energies' mean size.", "method": "Plane-wave PAW DFT in our DFT code. rev-vdW-DF2 made the structures and vibrations, from starts that learned potentials proposed, and r²SCAN+rVV10, optB88-vdW and RPBE are single points on those structures. optB88-vdW is close kin to rev-vdW-DF2, so their agreement shows little. RPBE has no dispersion, so it binds large fragments too weakly, to the slab and to each other. A star marks what is adsorbed. Energies are electronic, with no zero-point energy unless they say so. PET-MAD ran with D3 dispersion. The slab is Ni56Si64, with its lowest 68 atoms held, in a cell of 1.54 nm² by 27.5 Å, with a dipole correction. Its k-mesh is 2×2 shifted for structures and 3×3 shifted for energies, which are extrapolated from a Gaussian smearing of 0.2 eV. Each energy had a search for lower electronic states. rev-vdW-DF2's also tested for a magnet, and the other methods have spin only where it found one. In a bond or a structure the slab's atoms are marked (s) and the layer's (l), and z is from the slab's highest atom under the layer alone. Atoms count as bonded within 1.22 times the sum of their covalent radii plus 0.1 Å, and hollows of different stacking aren't told apart. Wavenumbers are with the slab held still, so by the reduced mass the stretch of a bond to one of its atoms is too low, by up to about half where that atom is much the lighter. The layer is held still too, so the stretch of a heavy atom's bond to one of its light atoms can be several times too low. The layer's copies are spectators, and whatever the equation names is added to them. Every structure has that same count, which stay whole on the slab but are arranged anew, and its energy is taken against the layer alone, as its own search arranged it, which needn't be the lowest way. What is added can squeeze the spectators into the rest of a small cell, which can cost more than on a wide face at this coverage. Only a metal atom that is added, bare or in a complex, may bond to spectators, and not if one of its ligands is their like. Any other bond to one counts as another species, and so as another step. Whether such a layer would form, or last at a process's temperature, isn't tested here. Each reactant and product is at its lowest found, in a cell of its own with the whole layer. But NiCp2* was sought by landing the free molecule, so a lower form may lie behind a barrier. A path may pass through such a form, and the values still count from the given one.", "the_layer_alone_in_rev-vdW-DF2": {"copies_by_their_bonds": {"C to 1 Si (×3)": 3}}, "search": "The learned potential PET-MAD began 32 scans, tried tops in 96 further arrangements of the spectators, and refined the lowest. DFT tried 2 of its lowest paths, and a lower one may exist. Moves between sites, of the spectators too, are taken to be faster than the step.", "known_errors": ["Against 15 barriers of small molecules on Ru, Rh, Ir and NiAl, derived from measurements (three are those of functionals that match molecular beams, one of them RPBE), the mean absolute error was 0.41 eV (46% of the mean size) in rev-vdW-DF2, 0.50 (55%) in r²SCAN+rVV10, 0.35 (39%) in optB88-vdW and 0.16 (18%) in RPBE. On average rev-vdW-DF2 put the 7 from the gas 0.56 eV (77%) too low, the 5 splittings on the surface 0.29 eV (31%) too low and the 3 recombinations 0.28 eV (22%) too high. In rev-vdW-DF2, 29 differences between them of over 0.2 eV (0.87 on average) were 58% off, and 86% had the right sign. So rev-vdW-DF2 missed our pass mark (0.2 eV and 25%, with differences under 50% off and 85% right in sign). RPBE met it. Trends between faces are barely tested. No measured case had a halogen, a precursor or a large ligand, or was on Mo or a silicide.", "In all 26 whole reactions that were checked against tabulated enthalpies (of metal halides, carbonyls and RuO₄), all four methods put the way from the gaseous precursor to the film too far uphill, by a mean 1.6 to 1.9 eV a molecule (47% to 57% of the mean size). Their spread doesn't show this error, and how it's shared among the steps is unknown.", "That check is of clean faces. Among spectators only two values were checked, water's binding among O on Ru and CO's barrier to burning among O on Rh (with 0.44 of a layer, against the measured 0.5), and the mean absolute error was 0.18 eV (20% of the mean size) in rev-vdW-DF2, 0.33 (37%) in r²SCAN+rVV10, 0.18 (21%) in optB88-vdW and 0.27 (30%) in RPBE. These are too few for a pass.", "A lower arrangement may exist. A fragment that is no step's reactant has seldom had such a start.", "Of 161 random states and tops on covered faces, a search twice as long from another seed found one lower by over 0.1 eV for 29 (18%), by 1.12 eV at most, and only a higher one for 25. It found one for 1 of the 2 that had none.", "In 14 random cases with no spin in the narrower cells, VASP's r²SCAN+rVV10 gave the saddles' heights over their two ends within 0.008 eV of this program's on average (1.0% of their mean size), and 0.04 eV at worst."], "outcome": "The top is a saddle that was converged on DFT's forces, with a negative curvature along its mode. DFT relaxations from its two sides gave the structures before and after it. Those could stop at 0.05 eV/Å, so either may be a shelf and no true minimum. It's the highest point of a path of several stages, not all of which DFT followed.", "top_above_the_reactants_eV": {"covered": {"rev-vdW-DF2": 1.33, "r²SCAN+rVV10": 1.08, "optB88-vdW": 1.32, "RPBE": 1.87, "range": "0.79 eV, 56% of their mean size (0.25 eV without RPBE)"}, "clean": {"rev-vdW-DF2": 1.35, "r²SCAN+rVV10": 1.48, "optB88-vdW": 1.35, "RPBE": 1.57}}, "top_above_the_free_molecule_eV": {"covered": {"rev-vdW-DF2": -0.15, "r²SCAN+rVV10": -0.2, "optB88-vdW": -0.33, "RPBE": 1.75, "range": "2.08 eV, 342% of their mean size (0.18 eV without RPBE)", "signs": "differ, but only by RPBE's"}, "clean": {"rev-vdW-DF2": -0.56, "r²SCAN+rVV10": -0.29, "optB88-vdW": -0.56, "RPBE": 0.9}}, "rise_of_the_top_from_the_clean_face_eV": {"rev-vdW-DF2": 0.4, "r²SCAN+rVV10": 0.08, "optB88-vdW": 0.23, "RPBE": 0.84, "range": "0.76 eV, 196% of their mean size (0.32 eV without RPBE)", "signs": "agree"}, "rates": {"about": "By transition-state theory, at kT/h over the highest in free energy of the top and the two sides, with no tunnelling, diffusion or count of equivalent paths. Where two fragments meet, a constant is per site, and is to be multiplied by both coverages. The adsorbate's atoms vibrate harmonically on a rigid slab, with imaginary modes and those under 50 cm⁻¹ raised to that, which understates the entropy of what is loosely bound. They leave out the layer's own vibrations and the entropy of its arrangements. The products apart have no energy here, so no rise to them is counted.", "°C": [200, 300, 400], "forward": {"rev-vdW-DF2_zero_point_change_to_the_top_eV": -0.09, "rev-vdW-DF2_prefactor_over_the_top_at_300_°C_per_s": "3.9e+12", "log10_rate_constant_per_s": {"rev-vdW-DF2": [-0.7, 1.7, 3.3], "r²SCAN+rVV10": [1.9, 3.9, 5.2], "optB88-vdW": [-0.6, 1.7, 3.4], "RPBE": [-6.5, -3.1, -0.7], "range": [8.4, 7.0, 5.9], "range_without_RPBE": [2.6, 2.2, 1.9]}}, "from_the_gas": {"about": "Of an ideal gas that is trapped at every collision, and then either leaves or takes this step, on 15 sites a nm². It assumes a free way to where the path begins, which may be a ready hole in the layer, so the real chance may be orders of magnitude lower.", "collisions_per_site_and_s_at_10_Pa": [5900.0, 5300.0, 4900.0], "log10_chance_per_collision_if_the_way_in_is_free": {"rev-vdW-DF2": [-4.3, -4.6, -4.7], "r²SCAN+rVV10": [-3.8, -4.1, -4.3], "optB88-vdW": [-2.5, -3.0, -3.4], "RPBE": [-24.5, -21.2, -18.9], "range": [22.0, 18.2, 15.5], "range_without_RPBE": [1.8, 1.6, 1.3]}}}, "in_rev-vdW-DF2": {"apart": {"NiCp2*": "C to 1 Si (×2)"}, "along_the_path": {"before": {"eV_against_the_top_on_the_structures_mesh": -0.82, "parting_Ni1–C20_Å": 1.84, "bonded": "C to 1 Ni; C to 1 Si (×3)"}, "top": {"eV_against_the_top_on_the_structures_mesh": 0.0, "parting_Ni1–C20_Å": 2.63, "bonded": "C to 1 Si (×3); C to 1 Ni"}, "after": {"eV_against_the_top_on_the_structures_mesh": -1.66, "parting_Ni1–C20_Å": 3.82, "bonded": "Ni to 1 Ni and 2 Si; C to 1 Si (×3); C to 1 Ni"}}, "at_the_top": {"bonds_to_the_slab_Å": {"C14–Si(s)": [1.93], "C16–Si(s)": [1.97], "C18–Si(s)": [1.93], "C20–Ni(s)": [2.35]}, "own_bonds_Å": {"Ni1–C2": 2.17, "Ni1–C4": 2.17, "C2–C4": 1.42, "Ni1–C6": 2.16, "C4–C6": 1.44, "Ni1–C8": 2.14, "C6–C8": 1.42, "Ni1–C10": 2.12, "C2–C10": 1.43, "C8–C10": 1.44, "C12–C14": 1.5, "C14–C16": 1.56, "C16–C18": 1.56, "C12–C20": 1.37, "C18–C20": 1.51, "Ni1–H21": 1.73}, "bader_charge_e": -1.73, "bader_charges_e": {"Ni1": 0.48, "C2": -0.1, "C4": -0.11, "C6": -0.11, "C8": -0.11, "C10": -0.14, "C12": -0.09, "C14": -0.57, "C16": -0.56, "C18": -0.57, "C20": -0.11}, "work_function_eV": {"the_layer_alone": 3.72, "with_it": 3.86}, "moment_of_the_cell_μB": 1.21, "wavenumbers_cm-1": "104i 50 61 73 86 109 129 172 202 215 246 260 299 375 456 536 549 566 613 641 707 727 752 762 773 798 807 817 842 855 861 885 940 960 970 979 984 998 1033 1035 1048 1108 1113 1136 1198 1212 1242 1308 1318 1325 1396 1414 1468 2736 2928 2961 2974 3086 3108 3122 3133 3140 3149", "to_the_nearest_spectators_Å": ["Ni1–H(l) 2.65", "H11–H(l) 2.69", "Ni1–H(l) 2.75"], "structure_Å": "Ni1 0.00 0.00 2.77; C2 0.75 -1.28 4.36; H3 1.50 -2.05 4.25; C4 0.99 0.08 4.71; H5 1.96 0.53 4.87; C6 -0.27 0.77 4.77; H7 -0.41 1.81 5.03; C8 -1.29 -0.17 4.47; H9 -2.36 0.02 4.48; C10 -0.67 -1.43 4.19; H11 -1.18 -2.37 3.97; C12 2.79 2.41 2.07; H13 3.62 1.79 2.41; C14 2.92 3.86 1.70; H15 3.54 4.47 2.38; C16 1.45 4.37 1.54; H17 1.19 5.03 2.38; C18 0.55 3.09 1.52; H19 -0.36 3.17 2.13; C20 1.50 1.98 1.91; H21 1.28 0.89 2.03; Si(s) 3.69 3.52 -0.03; Si(s) 1.06 5.27 -0.16; Si(s) 0.31 2.48 -0.29; Ni(s) 2.41 1.51 -0.20; H(l) 2.44 -0.92 2.28; H(l) -1.09 -4.46 2.26; H(l) -2.41 1.29 2.45"}}, "notes": ["On the clean face, the saddle's mode hardly changes the reacting Ni–C distance, so it's mainly another motion, such as a turn, a slide or an approach to the slab."], "doubts": ["The barrier to getting through the layer from the gas has no estimate here, and may be what limits this step."], "run_times": ["a search for a fragment's layers with the learned potential PET-MAD (200 atoms): 3,803 s on 16 vCPUs (AMD EPYC).", "anneals by molecular dynamics, and relaxations with a learned potential, and not DFT (150 atoms): 98 s on one shared H100.", "relaxations with a learned potential, and not DFT (150 atoms): 2 s on one shared H100.", "rev-vdW-DF2 relaxation of a slab in our DFT code, 4 runs (150 atoms): 101 to 175 s each on 16 vCPUs (AMD EPYC).", "rev-vdW-DF2 single point on a slab in our DFT code, with a search for lower electronic states, 2 runs (150 atoms): 179 to 625 s each on 16 vCPUs (AMD EPYC, Intel Xeon).", "a search for a fragment's poses with the learned potential PET-MAD (141 atoms): 1,757 s on 16 vCPUs (AMD EPYC).", "a search for a step's saddles with the learned potential PET-MAD, 2 runs (141 to 171 atoms): 3,829 to 4,801 s each on 16 vCPUs (AMD EPYC).", "a search for a fragment's poses among spectators with the learned potential PET-MAD (171 atoms): 498 s on 16 vCPUs (Intel Xeon).", "rev-vdW-DF2 search for a saddle and its ends in our DFT code, with the learned potential PET-MAD choosing the steps (171 atoms): 3,799 s on 16 vCPUs (AMD EPYC).", "r²SCAN+rVV10 single point on a slab in our DFT code, with a search for lower electronic states (150 atoms): 307 s on 16 vCPUs (AMD EPYC).", "optB88-vdW single point on a slab in our DFT code, with a search for lower electronic states (150 atoms): 88 s on 16 vCPUs (AMD EPYC).", "RPBE single point on a slab in our DFT code, with a search for lower electronic states (150 atoms): 64 s on 16 vCPUs (AMD EPYC).", "rev-vdW-DF2 single point on a slab in our DFT code, with a search for lower electronic states (171 atoms): 1,506 s on 32 vCPUs (Intel Xeon).", "r²SCAN+rVV10 single point on a slab in our DFT code, with a search for lower electronic states (171 atoms): 643 s on 32 vCPUs (AMD EPYC).", "optB88-vdW single point on a slab in our DFT code, with a search for lower electronic states (171 atoms): 1,695 s on 32 vCPUs (Intel Xeon).", "RPBE single point on a slab in our DFT code, with a search for lower electronic states (171 atoms): 1,148 s on 32 vCPUs (Intel Xeon).", "rev-vdW-DF2 force constants of an adsorbate by finite differences in our DFT code, 4 runs (171 atoms): 2,939 to 5,317 s each on 16 vCPUs (AMD EPYC, Intel Xeon)."]}